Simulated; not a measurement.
{"formula": "Ag2NiGaF7", "space_group": "Imma", "property": "lattice thermal conductivity", "of": {"temperature_K": 300}, "method": {"name": "harmonic phonons by finite displacements in r²SCAN+U", "program": "Our DFT code for the forces and phonopy 4.13 for the interpolation, with our own scripts for the force constants and sums", "known_error": "In our tests of r²SCAN, 11 of 136 crystals with a measured structure had an imaginary mode, and in 7 crystals whose lowest mode was at 20i to 73i cm⁻¹, VASP's lay within 9 cm⁻¹ of it."}, "notes": ["Wavevectors q are in the reciprocal axes of the conventional cell.", "The remaining notes are on the crystal's structure and ground state.", "In our tests on five chlorides and bromides, the gap in r²SCAN with a U was up to 1.5 eV too narrow. We have tested no fluoride, whose gap may be several eV too narrow.", "r²SCAN+U can choose the wrong magnetic order, or give one to a crystal that really has none."], "caution": "Some of these results are doubtful; see the notes after them.", "values": {"conductivity_W_per_m_K": null}, "structure": {"cell": {"a": 7.264, "b": 10.22, "c": 7.688}, "sites": [["Ag", "4a", 0, 0, 0], ["Ag", "4c", 0.25, 0.25, 0.25], ["Ni", "4d", 0.25, 0.25, 0.75], ["Ga", "4b", 0, 0, 0.5], ["F", "4e", 0, 0.25, 0.8532], ["F", "8h", 0, 0.0906, 0.2832], ["F", "16j", 0.1892, 0.114, 0.5715]], "relaxed_in": "r²SCAN+U (U = 2.4 eV on Ni)", "starting_structure": "a calculated one from the Materials Cloud three-dimensional crystals database, as copied in the data set Massive Atomic Diversity"}, "ground_state": {"method": "r²SCAN+U", "program": "our DFT code", "energy_above_hull_meV_per_atom": 2, "magnetic_order": "antiferromagnetic"}, "notes_on_the_results": {"notes": ["No conductivity was calculated, since the Boltzmann equation needs every phonon to be real.", "There are imaginary modes at 5 of the 5 wavevectors that were calculated. The lowest calculated mode is 23i cm⁻¹ at q = (1/2, 0, 1/2). It has 50% of its kinetic energy on F and 49% on Ag. F moves furthest. So the crystal would probably distort at 0 K, unless zero-point motion prevents it. Heat can make such a structure stable, which harmonic phonons can't show."]}, "run_times": {"this_property": ["Our DFT code, r²SCAN+U single point, 93 runs (spin-polarised): from 27 s (22 atoms, 128 k-points) to 3.5 min (44 atoms, 64 k-points) on 16 vCPUs, summing to 3.5 h.", "Our DFT code, PBEsol+U single point (22 atoms, 45 k-points, spin-polarised): 24 s on 4 vCPUs (AMD EPYC).", "Our DFT code, PBEsol+U single point (22 atoms, 5×5×5 k-mesh, spin-polarised): 19 s on 16 vCPUs (AMD EPYC).", "Our DFT code, PBEsol+U relaxation (22 atoms, 45 k-points, spin-polarised, 4 steps): 13 s on 16 vCPUs (Intel Xeon).", "Our DFT code, PBEsol+U single point with band energies, 2 runs (22 atoms, 5×5×5 k-mesh, spin-polarised): 19 s (bands at 25 k-points) and 25 s (bands at 78 k-points) on 16 vCPUs (AMD EPYC).", "Our DFT code, PBEsol+U DFPT permittivity and Born charges with their ground state (22 atoms, 75 k-points, 144-point k-mesh for the field's response in a reduced basis, spin-polarised): 4.5 min on one H100 GPU.", "phonopy, phonon spectrum and thermal properties from given force constants (22 atoms): 8 s on 4 vCPUs (AMD EPYC).", "phonopy, phonon density of states from given force constants (22 atoms): 4 s on 4 vCPUs (AMD EPYC).", "Together these used 56 vCPU-hours and 4.5 min of an H100."]}}